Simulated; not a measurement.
{"formula": "Ba6RhN2", "space_group": "C2/m", "property": "relaxed structure and formation energy", "method": {"name": "r²SCAN+rVV10", "program": "dft", "known_error": "On layered crystals in our tests, it missed measured formation enthalpies by 0.08 eV per atom and volumes by 1.9% on average. Its competing phases and elements may have used any of our builds. Put on one zero, their energies agreed within 0.13 meV per atom in nine of ten, but about one magnetic run in fifty ended in another state."}, "notes": ["A learned potential took the relaxation's first steps, and DFT finished it. No distortion of lower symmetry was looked for, except any that an order of spins or orbitals brings, so the crystal may be unstable against one.", "The hull is built from a list of measured and predicted phases of these elements, in the same method. Most of those were relaxed by a learned potential and then loosely by DFT, which in a few left the potential's cell as it was.", "In our tests the cohesive energies of 22 transition metals missed by 0.4 eV per atom on average, and a compound carries its elements' errors in proportion.", "The states at the Fermi level are averaged over about 0.1 eV.", "A label such as Ba1 counts that element's sites, in the structure's order.", "The formation energy is relative to bcc Ba, fcc Rh and N₂ molecules.", "Our list of phases has no other structure of this formula, so none was compared."], "caution": "Some of these results are doubtful; see the notes after them.", "values": {"formation_energy_eV_per_atom": -0.474, "energy_above_hull_meV_per_atom": 18, "cohesive_energy_eV_per_atom": 3.67, "band_gap_eV": 0.0, "states_at_fermi_level_per_eV_per_atom": 0.39, "unenhanced_sommerfeld_coefficient_mJ_per_K2_per_mol_of_atoms": 0.92, "density_g_per_cm3": 4.74, "volume_Å3_per_atom": 37.14, "magnetic_order": "ferromagnetic", "kind_of_order_is_decided_in_this_method": false, "net_moment_μB_per_formula_unit": 0.49, "dimensions_of_bonding": 2, "is_polar": false, "nearest_neighbours_Å": {"Ba–N": 2.68, "Ba–Rh": 2.94}, "neighbours": {"Ba1": "2 N at 2.80 Å and 1 Rh at 2.94 Å", "Ba2": "3 N (1 at 2.68 and 2 at 2.76 Å) [BaN₃, with angles of 92 and 96°]", "Ba3": "1 N at 2.77 Å and 2 Rh at 3.00 Å", "Rh": "6 Ba (2 at 2.94 and 4 at 3.00 Å) [octahedron, angles 81 to 99°]", "N": "6 Ba at 2.68 to 2.80 Å [NBa₆ octahedron, angles 85 to 96°]"}, "shortest_distances_of_other_pairs_Å": {"Ba–Ba": 3.74}, "lowest_mixture_of_other_formulas": [{"formula": "Ba2N", "space_group": "R-3m", "share_of_atoms": 0.567, "formation_energy_eV_per_atom": -0.637, "structure_is_from": "the Materials Project"}, {"formula": "Ba3Rh", "space_group": "C2/m", "share_of_atoms": 0.311, "formation_energy_eV_per_atom": -0.191, "structure_is_by_analogy": true}, {"formula": "Ba5Rh3N3", "space_group": "P-62m", "share_of_atoms": 0.122, "formation_energy_eV_per_atom": -0.585, "structure_is_by_analogy": true}], "energy_above_that_mixture_meV_per_atom": 18}, "structure": {"cell": {"a": 18.526, "b": 4.113, "c": 9.268, "beta": 108.8}, "sites": [["Ba", "4i", 0.167, 0, 0.1363], ["Ba", "4i", 0.1746, 0, 0.5447], ["Ba", "4i", 0.4854, 0, 0.7572], ["Rh", "2a", 0, 0, 0], ["N", "4i", 0.3273, 0, 0.655]], "relaxed_in": "r²SCAN+rVV10", "before_relaxation": {"source": "a calculated one from the Alexandria database", "space_group": "C2/m", "cell": {"a": 19.719, "b": 4.2, "c": 9.076, "beta": 108.68}, "sites": [["Ba", "4i", 0.1607, 0, 0.1274], ["Ba", "4i", 0.1814, 0, 0.558], ["Ba", "4i", 0.4791, 0, 0.7444], ["Rh", "2a", 0, 0, 0], ["N", "4i", 0.327, 0, 0.6515]]}}, "notes_on_the_results": {"notes": ["Through its 2 N, Ba1 shares an edge with 1 Ba, and corners with 8 Ba (Ba–N–Ba 88 to 178°). Through its 3 N, Ba2 shares edges with 3 Ba, and corners with 9 Ba (Ba–N–Ba 91 to 178°). Through its 1 N, Ba3 shares corners with 5 Ba (Ba–N–Ba 88 to 178°). That count leaves out Rh.", "The strongest bonds, judged by their lengths, form layers, and the shortest contact between those is Ba–Ba at 4.97 Å.", "The magnetic order is undecided, since no order with opposed spins was tried. DFT often gives a metal weak moments that the real one lacks, so this one's may not be real."]}, "run_times": {"relaxation_and_ground_state": ["The learned potential PET-MAD, first guess at the structure, which DFT may not use (9 atoms): 10 s on 4 vCPUs (AMD EPYC).", "r²SCAN+rVV10 single point, 2 runs (9 atoms): 17 s (108 k-points, light settings) and 42 s (36 k-points, spin-polarised) on 4 vCPUs (AMD EPYC).", "r²SCAN+rVV10 single point, 2 runs (9 atoms, 108 k-points, spin-polarised, light settings): 13 to 16 s each on 16 vCPUs (AMD EPYC).", "r²SCAN+rVV10 relaxation, 4 runs (9 atoms): from 14 s (108 k-points, 6 steps) to 46 s (288 k-points, spin-polarised, 4 steps) on 16 vCPUs (AMD EPYC), summing to 2.0 min.", "r²SCAN+rVV10 single point with band energies (9 atoms, 288 k-points, bands at 204 k-points, spin-polarised): 41 s on 16 vCPUs (AMD EPYC).", "Together these used 55 vCPU-minutes."]}}